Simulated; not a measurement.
{"formula": "CdSiAs2", "space_group": "I-42d", "property": "point defect", "of": {"defect": "Cd on As's site"}, "method": {"name": "DD-RSH-CAM supercell at one k-point, with the atoms held where r²SCAN left them after a search in PBEsol, and corrected for its size", "program": "VASP 6.6.1, with our DFT code for the band gap and the permittivities, and pydefect 0.10.1 for the correction", "known_error": "This sort of defect wasn't checked systematically, but donors' levels deeper than 0.1 eV were 0.4 eV from measured ones on average, and anion vacancies' 0.2 eV."}, "notes": ["Charges from +3 to −3 were calculated, in a supercell of 48 atoms whose images lie 10.8 Å apart. There, at one mean-value k-point, away from Γ, VASP relaxed 19 defect structures with PBEsol, and then, with r²SCAN, the best at each charge that the defect held. A relaxation stops, often at its first step in the second functional, once it is predicted to gain under 4 meV more in the first or 8 meV in the second, and that gain is counted. One that runs out of steps may have up to 50 meV left. The size correction (after Kumagai and Oba) uses a static permittivity of 13.5 to 14.1 by axis.", "Only the nearest neighbours are listed, so longer bonds may be left out."], "caution": "Some of these results are doubtful; see the notes after them.", "values": {"host_band_gap_eV": 1.51, "stable_charges": [1, 0, -1], "transition_levels": [{"charges": "+1/0", "above_valence_band_eV": 1.03, "below_conduction_band_eV": 0.48}, {"charges": "0/-1", "above_valence_band_eV": 1.19, "below_conduction_band_eV": 0.32}]}, "structure": {"cell": {"a": 5.918, "c": 10.937}, "sites": [["Cd", "4a", 0, 0, 0], ["Si", "4b", 0, 0, 0.5], ["As", "8d", 0.2905, 0.25, 0.125]], "relaxed_in": "r²SCAN", "starting_structure": "a calculated one from the Materials Project"}, "ground_state": {"method": "r²SCAN", "program": "our DFT code", "energy_above_hull_meV_per_atom": 0, "magnetic_order": "none"}, "notes_on_the_results": {"notes": ["VASP then ran DD-RSH-CAM on six of the defect's structures and on the perfect cell, with the atoms held. Those are the states that were stable in r²SCAN or might become so, and the hybrid hasn't tested any other charge. The valence-band top is the perfect cell's highest level, moved by r²SCAN's step from its k-point to the true top, and the gap of 1.5 eV is DD-RSH-CAM's by our DFT code. DD-RSH-CAM's share of exact exchange falls from 100% at short range to 9% at long range, which is the inverse of the crystal's electronic permittivity, and is half way between at 0.4 Å.", "As the Fermi level rises through the gap, the defect's charge goes from +1 to 0, then −1. (+1/0) lies 1.03 eV above the valence-band top and 0.48 eV below the conduction-band bottom. (0/−1) lies 1.19 eV above the valence-band top and 0.32 eV below the conduction-band bottom.", "Counting from the valence-band top, the study from r²SCAN's energies, in HSE06's gap of 1.4 eV, has (+1/0) at 0.91 eV; (0/−1) at 1.08 eV. That puts (+1/0) 0.52 eV and (0/−1) 0.35 eV below HSE06's conduction-band bottom.", "At a charge of −1, it has 2 Si at 2.45 Å and 2 Cd at 2.72 to 2.76 Å, where As had 2 Si at 2.37 Å and 2 Cd at 2.65 Å, and lies 0.3 Å off the site. At a charge of 0, with one unpaired electron and 48% of the atoms' spin on two Cd, one As and one Si, it has 2 Si at 2.48 Å and 2 Cd at 2.79 to 2.95 Å, where As had 2 Si at 2.37 Å and 2 Cd at 2.65 Å. At a charge of +1, it has 2 Si at 2.50 Å and 2 Cd at 3.04 to 3.15 Å, where As had 2 Si at 2.37 Å and 2 Cd at 2.65 Å.", "The charge 0 is stable by only 0.08 eV, which is within this method's error, so it may not be stable at all.", "The remaining notes are on the crystal's structure and ground state.", "At its size, the gap in r²SCAN is typically 20 to 40% too narrow, by our tests, and can be under half the real one."]}, "run_times": {"this_property": ["Our DFT code, r²SCAN DFPT permittivity and Born charges with their ground state (8 atoms, 147 k-points, 147-point k-mesh for the density and further k-points of its own for the field's response): 89 s on 4 vCPUs (Intel Xeon 6975P-C).", "Our DFT code, RPA@r²SCAN dielectric matrix at one q-point with its ground state (8 atoms, 4 k-points, 799 empty bands, 150 eV screening cutoff): 10 s on 16 vCPUs (AMD EPYC).", "Our DFT code, DD-RSH-CAM single point (8 atoms, 75 k-points): 22 s on 16 vCPUs (AMD EPYC).", "Our DFT code, DD-RSH-CAM's screened stand-in single point with band energies (8 atoms, 75 k-points, bands at 4 k-points): 47 s on 16 vCPUs (AMD EPYC).", "Our DFT code, r²SCAN single point (8 atoms, 75 k-points): 4 s on 4 vCPUs (AMD EPYC).", "Our DFT code, HSE06 single point with band energies (8 atoms, 75 k-points, bands at 4 k-points): 55 s on 16 vCPUs (Intel Xeon).", "Our DFT code, r²SCAN single point with band energies (8 atoms, 5×5×5 k-mesh, bands at 4 k-points): 9 s on 4 vCPUs (AMD EPYC).", "Our DFT code, r²SCAN DFPT Γ-point phonons, permittivity and Born charges with their ground state (8 atoms, 147 k-points, 147-point k-mesh for the density and further k-points of its own for the field's response): 3.1 min on 4 vCPUs (Intel Xeon 6975P-C).", "pydefect, finite-size charge corrections, 27 runs: 2 to 3 s each on 4 vCPUs, summing to 58 s.", "Its runs, timed or not, include those on the perfect crystal, and the semilocal search for the defect's structures."]}}